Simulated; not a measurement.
{"formula": "FeTiF6", "space_group": "P-1", "property": "relaxed structure and formation energy", "method": {"name": "r²SCAN+U (U = 2.5 eV on Fe and 1.4 eV on Ti)", "program": "dft", "known_error": "On oxides and halides with a U in our tests, it missed measured formation enthalpies by 0.03 eV per atom and volumes by 1% on average. Its competing phases and elements may have used any of our builds. Put on one zero, their energies agreed within 0.13 meV per atom in nine of ten, but about one magnetic run in fifty ended in another state."}, "notes": ["The hull is built from a list of measured and predicted phases of these elements, in the same method. Most of those were relaxed by a learned potential and then loosely by DFT, which in a few left the potential's cell as it was.", "The energies of the metals with a U, and of O₂, F₂ and Cl₂, each have a shift that is fitted to measured formation enthalpies.", "In our tests on fluorides of Cr and Co, the method favoured the metal's higher valence by about 0.2 eV per metal atom, which bears on the energy above the hull.", "A label such as F1 counts that element's sites, in the structure's order.", "The formation energy is relative to Fe's fitted energy, Ti's fitted energy and F₂'s fitted energy.", "Its gap is called direct or indirect in the zone of the magnetic cell, which is twice as large as the crystal's primitive cell and folds its bands.", "In our tests on five chlorides and bromides, the gap in r²SCAN with a U was up to 1.5 eV too narrow. We have tested no fluoride, whose gap may be several eV too narrow.", "r²SCAN+U can choose the wrong magnetic order, or give one to a crystal that really has none.", "With a U, an order of the d orbitals can distort a crystal far more than it really does."], "caution": "Some of these results are doubtful; see the notes after them.", "structure": {"cell": {"a": 5.184, "b": 5.19, "c": 5.481, "alpha": 90.61, "beta": 118.04, "gamma": 119.42}, "sites": [["Fe", "1a", 0, 0, 0], ["Ti", "1g", 0, 0.5, 0.5], ["F", "2i", 0.1026, 0.8451, 0.7399], ["F", "2i", 0.1082, 0.7375, 0.267], ["F", "2i", 0.471, 0.6285, 0.7366]], "relaxed_in": "r²SCAN+U (U = 2.5 eV on Fe and 1.4 eV on Ti)", "before_relaxation": {"source": "a calculated one from the Open Quantum Materials Database", "space_group": "R-3", "cell": {"a": 4.853, "c": 13.273}, "sites": [["Fe", "3a", 0, 0, 0], ["Ti", "3b", 0, 0, 0.5], ["F", "18f", 0.0017, 0.3219, 0.5817]]}}, "values": {"formation_energy_eV_per_atom": -3.239, "energy_above_hull_meV_per_atom": 0, "band_gap_eV": 1.56, "gap_is_direct": false, "least_direct_gap_eV": 1.58, "density_g_per_cm3": 3.36, "volume_Å3_per_atom": 13.45, "magnetic_order": "antiferromagnetic", "kind_of_order_is_decided_in_this_method": true, "net_moment_μB_per_formula_unit": 0.0, "dimensions_of_bonding": 3, "is_polar": false, "nearest_neighbours_Å": {"Ti–F": 1.87, "Fe–F": 2.02}, "neighbours": {"Fe": "6 F (2 at 2.02 and 4 at 2.08 Å) [FeF₆ octahedron]", "Ti": "6 F (4 at 1.87 and 2 at 1.89 Å) [TiF₆ octahedron]", "F1": "1 Ti at 1.89 Å and 1 Fe at 2.02 Å (Ti–F–Fe 148°)", "F2": "1 Ti at 1.87 Å and 1 Fe at 2.08 Å (Ti–F–Fe 148°)", "F3": "1 Ti at 1.87 Å and 1 Fe at 2.08 Å (Ti–F–Fe 147°)"}, "shortest_distances_of_other_pairs_Å": {"Fe–Ti": 3.75}, "lowest_mixture_of_other_formulas": [{"formula": "TiF4", "space_group": "Pnma", "share_of_atoms": 0.625, "formation_energy_eV_per_atom": -3.579, "structure_is_from": "the Materials Project"}, {"formula": "FeF2", "space_group": "P4_2/mnm", "share_of_atoms": 0.375, "formation_energy_eV_per_atom": -2.537, "structure_is_from": "the Materials Project"}], "energy_above_that_mixture_meV_per_atom": -51}, "notes_on_the_results": {"notes": ["DFT reaches this structure both by itself and after a learned potential has taken the relaxation's first steps. No distortion of lower symmetry was looked for, except any that an order of spins or orbitals brings, so the crystal may be unstable against one.", "The crystal's relaxation began in space group R-3 with 8 atoms in the primitive cell, and didn't keep that symmetry.", "Through its 6 F, Fe shares corners with 6 Ti. Through its 6 F, Ti shares corners with 6 Fe.", "Another structure of this formula, one built by analogy with a form of FeZrF₆, in space group Fm-3m, lies 7 meV per atom above the crystal.", "The relaxed crystal is itself among the listed phases, one from our own calculations.", "Occupations of the d shells' natural orbitals, out of 1 for each spin, with U = 2.5 eV on Fe and 1.4 eV on Ti: Fe, majority 1.00 × 3, 0.99 × 2 and minority 0.98, 0.08, 0.06, 0.03, 0.02; Ti, 0.25, 0.24, 0.16, 0.15 × 2 in both spins.", "The electrons with a U may settle in several states, and this is the lowest that a search found in this cell. The orbitals with a U have less symmetry than the starting structure, and the atoms were free to follow."]}, "run_times": {"relaxation_and_ground_state": ["The learned potential PET-OMat, first guess at the structure, which DFT may not use (8 atoms): 13 s on 4 vCPUs (AMD EPYC).", "r²SCAN+U single point, 2 runs (8 atoms, spin-polarised): 18 s (4×4×4 k-mesh) and 80 s (100 k-points) on 4 vCPUs (Intel Xeon).", "r²SCAN+U search for the lowest filling of the orbitals, 5 runs (spin-polarised, light settings): from 79 s to 3.8 min (both of those: 8 atoms, 3×3×3 k-mesh) on 4 vCPUs (Intel Xeon), summing to 12 min.", "r²SCAN+U single point, 26 runs: from 11 s (8 atoms, 108 k-points, light settings) to 78 s (8 atoms, 400 k-points, spin-polarised, light settings) on 4 vCPUs (Intel Xeon), summing to 17 min.", "r²SCAN+U single point, 11 runs (16 atoms, spin-polarised): from 16 s (60 k-points, light settings) to 63 s (196 k-points) on 16 vCPUs (Intel Xeon), summing to 5.0 min.", "r²SCAN+U relaxation, 2 runs (8 atoms, spin-polarised): 2.5 min (4×4×4 k-mesh, 16 steps) and 2.6 min (100 k-points, 9 steps) on 4 vCPUs (Intel Xeon).", "r²SCAN+U relaxation, 8 runs (spin-polarised): from 13 s (8 atoms, 108 k-points, 2 steps) to 1.8 min (16 atoms, 60 k-points, 9 steps) on 16 vCPUs (Intel Xeon), summing to 7.4 min.", "r²SCAN+U single point with band energies, 2 runs (16 atoms, 196 k-points, spin-polarised): 45 s (bands at 21 k-points) and 48 s (bands at 133 k-points) on 16 vCPUs (Intel Xeon).", "Together these used 6.1 vCPU-hours."]}}